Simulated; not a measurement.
{"formula": "AgBi3O6", "space_group": "P2_1/c", "property": "effective masses", "method": {"name": "r²SCAN without spin–orbit coupling or phonons, as the bare bands' conductivity masses, averaged over each edge's carriers at 300 K", "program": "The DFT code and BoltzTraP2 26.3.1", "known_error": "We have no test on bands as narrow as its holes', whose masses depend strongly on the functional, and whose real carriers often hop as small polarons, while in our tests the electrons' masses of 12 semiconductors were 8% off HSE06's."}, "notes": ["A carrier's mass is the harmonic mean over directions.", "The distance to the next band is the least at one k-point, among the states within 0.1 eV of the edge.", "Spin–orbit coupling on its heavy atoms can change the masses markedly.", "Coordinates of k are in the reciprocal axes of the conventional cell.", "The remaining notes are on the crystal's structure and ground state.", "r²SCAN puts Cu's and Ag's filled d levels too high, so such a compound's gap is typically 0.8 to 1.5 eV too narrow, and can close."], "caution": "Some of these results are doubtful; see the notes after them.", "values": {"electron_mass_mₑ": 1.1, "electron_masses_by_direction_mₑ": {"at 5° from a": 0.88, "along b": 0.96, "at 5° from the normal to the ab plane": 2.1}, "electron_density_of_states_mass_mₑ": 1.9, "effective_density_of_conduction_states_at_300_K_per_cm3": 6.3e+19, "conduction_bottom_at": "near k = (0, 0.27, 0)", "distance_to_the_next_conduction_band_eV": 0.27, "hole_mass_mₑ": 4.6, "hole_masses_by_direction_mₑ": {"at 3° from the normal to the ab plane": 2.7, "along b": 6.6, "at 3° from a": 7.4}, "hole_density_of_states_mass_mₑ": 8.9, "effective_density_of_valence_states_at_300_K_per_cm3": 6.7e+20, "valence_top_at": "near k = (0.14, 0.03, −0.08)", "distance_to_the_next_valence_band_eV": 0.0}, "structure": {"cell": {"a": 5.797, "b": 6.406, "c": 9.644, "beta": 124.09}, "sites": [["Ag", "2a", 0, 0, 0], ["Bi", "2d", 0.5, 0, 0.5], ["Bi", "4e", 0.2383, 0.0408, 0.7496], ["O", "4e", 0.1276, 0.1438, 0.4477], ["O", "4e", 0.3039, 0.7054, 0.4279], ["O", "4e", 0.4165, 0.0681, 0.259]], "relaxed_in": "r²SCAN", "starting_structure": "a calculated one from the Alexandria database"}, "ground_state": {"method": "r²SCAN", "program": "dft", "energy_above_hull_meV_per_atom": 38, "magnetic_order": "none"}, "notes_on_the_results": {"notes": ["HSE06 puts the valence top near k = (0.2, 0, 0), so the holes' masses may differ from these."]}, "run_times": {"this_property": ["r²SCAN single point with band energies, 6 runs (20 atoms, 36 k-points): from 11 s (bands at 57 k-points) to 27 s (bands at 320 k-points) on 16 vCPUs (AMD EPYC), summing to 2.1 min.", "r²SCAN single point with band energies (20 atoms, 36 k-points, bands at 1 k-point): 7 s on 4 vCPUs (AMD EPYC).", "BoltzTraP2, band interpolation and Boltzmann transport (20 atoms, 7 bands, 768 irreducible k-points): 24 s on 4 vCPUs (Intel Xeon).", "Together these used 36 vCPU-minutes."]}}